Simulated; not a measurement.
{"formula": "Cs4B9Se9", "space_group": "P-1", "property": "electric field gradients and quadrupole couplings", "method": {"name": "r²SCAN+rVV10", "program": "dft", "known_error": "In our tests on 74 crystals, 83 quadrupole couplings of various elements lay typically 10% from the measured ones, and within 25% four times in five, though small ones can be far off."}, "notes": ["The gradients are for atoms at rest. Vzz is the tensor's principal value of largest size. A coupling is the size of eQVzz/h, for the isotope's tabulated quadrupole moment Q (Stone, IAEA, INDC(NDS)-0833, 2021). A site's number counts its element's sites in the structure's order.", "The remaining notes are on the crystal's structure and ground state.", "The gap in r²SCAN+rVV10 is typically 20 to 30% too narrow, by our tests."], "caution": "Some of these results are doubtful; see the notes after them.", "structure": {"cell": {"a": 10.652, "b": 10.712, "c": 11.031, "alpha": 103.53, "beta": 91.33, "gamma": 109.39}, "sites": [["Cs", "2i", 0.0048, 0.1423, 0.3741], ["Cs", "2i", 0.3686, 0.1123, 0.134], ["Cs", "2i", 0.3741, 0.7458, 0.5263], ["Cs", "2i", 0.3821, 0.3289, 0.7426], ["B", "2i", 0.025, 0.3822, 0.8787], ["B", "2i", 0.0311, 0.658, 0.9803], ["B", "2i", 0.0374, 0.4902, 0.1449], ["B", "2i", 0.1311, 0.5591, 0.9186], ["B", "2i", 0.1354, 0.4539, 0.022], ["B", "2i", 0.1374, 0.6233, 0.0832], ["B", "2i", 0.181, 0.857, 0.3066], ["B", "2i", 0.2367, 0.8307, 0.8552], ["B", "2i", 0.253, 0.423, 0.2589], ["Se", "2i", 0.0175, 0.2289, 0.7297], ["Se", "2i", 0.0823, 0.8419, 0.9464], ["Se", "2i", 0.0974, 0.4744, 0.311], ["Se", "2i", 0.2637, 0.0131, 0.4434], ["Se", "2i", 0.2775, 0.6578, 0.8283], ["Se", "2i", 0.2896, 0.4067, 0.0801], ["Se", "2i", 0.2895, 0.7749, 0.1938], ["Se", "2i", 0.3424, 0.9815, 0.796], ["Se", "2i", 0.3662, 0.3969, 0.3789]], "relaxed_in": "r²SCAN+rVV10", "starting_structure": "a measured one from the Crystallography Open Database"}, "values": {"sites": {"Cs1": {"Vzz_1e21_V_per_m2": 6.31, "asymmetry": 0.23, "isotope": "133Cs", "quadrupole_coupling_size_MHz": 0.524, "highest_NQR_line_MHz": 0.112}, "Cs2": {"Vzz_1e21_V_per_m2": -4.49, "asymmetry": 0.73, "isotope": "133Cs", "quadrupole_coupling_size_MHz": 0.373, "highest_NQR_line_MHz": 0.075}, "Cs3": {"Vzz_1e21_V_per_m2": -8.1, "asymmetry": 0.91, "isotope": "133Cs", "quadrupole_coupling_size_MHz": 0.672, "highest_NQR_line_MHz": 0.131}, "Cs4": {"Vzz_1e21_V_per_m2": 6.35, "asymmetry": 0.81, "isotope": "133Cs", "quadrupole_coupling_size_MHz": 0.527, "highest_NQR_line_MHz": 0.105}, "B1": {"Vzz_1e21_V_per_m2": 0.37, "asymmetry": 0.4, "Vzz_axis": "at 58° to its shortest bond (to B)", "isotope": "11B", "quadrupole_coupling_size_MHz": 0.367, "highest_NQR_line_MHz": 0.188}, "B2": {"Vzz_1e21_V_per_m2": 0.27, "asymmetry": 0.61, "Vzz_axis": "along b", "isotope": "11B", "quadrupole_coupling_size_MHz": 0.268, "highest_NQR_line_MHz": 0.142}, "B3": {"Vzz_1e21_V_per_m2": 0.31, "asymmetry": 0.58, "Vzz_axis": "along c", "isotope": "11B", "quadrupole_coupling_size_MHz": 0.299, "highest_NQR_line_MHz": 0.158}, "B4": {"Vzz_1e21_V_per_m2": 0.33, "asymmetry": 0.55, "Vzz_axis": "at 58° to its shortest bond (to B)", "isotope": "11B", "quadrupole_coupling_size_MHz": 0.322, "highest_NQR_line_MHz": 0.169}, "B5": {"Vzz_1e21_V_per_m2": 0.34, "asymmetry": 0.43, "Vzz_axis": "at 57° to its shortest bond (to B)", "isotope": "11B", "quadrupole_coupling_size_MHz": 0.332, "highest_NQR_line_MHz": 0.171}, "B6": {"Vzz_1e21_V_per_m2": 0.31, "asymmetry": 0.6, "Vzz_axis": "at 55° to its shortest bond (to B)", "isotope": "11B", "quadrupole_coupling_size_MHz": 0.304, "highest_NQR_line_MHz": 0.161}, "B7": {"Vzz_1e21_V_per_m2": 1.92, "asymmetry": 0.54, "Vzz_axis": "at 90° to its shortest bond (to Se)", "isotope": "11B", "quadrupole_coupling_size_MHz": 1.89, "highest_NQR_line_MHz": 0.99}, "B8": {"Vzz_1e21_V_per_m2": 1.95, "asymmetry": 0.57, "Vzz_axis": "at 90° to its shortest bond (to Se)", "isotope": "11B", "quadrupole_coupling_size_MHz": 1.92, "highest_NQR_line_MHz": 1.01}, "B9": {"Vzz_1e21_V_per_m2": 1.94, "asymmetry": 0.6, "Vzz_axis": "at 88° to its shortest bond (to Se)", "isotope": "11B", "quadrupole_coupling_size_MHz": 1.9, "highest_NQR_line_MHz": 1.01}, "Se1": {"Vzz_1e21_V_per_m2": 25.8, "asymmetry": 0.97}, "Se2": {"Vzz_1e21_V_per_m2": -25.1, "asymmetry": 0.96}, "Se3": {"Vzz_1e21_V_per_m2": -25.6, "asymmetry": 0.9}, "Se4": {"Vzz_1e21_V_per_m2": 22.1, "asymmetry": 0.96}, "Se5": {"Vzz_1e21_V_per_m2": 25.3, "asymmetry": 0.98}, "Se6": {"Vzz_1e21_V_per_m2": -25.5, "asymmetry": 0.98}, "Se7": {"Vzz_1e21_V_per_m2": -25.0, "asymmetry": 0.95}, "Se8": {"Vzz_1e21_V_per_m2": 21.9, "asymmetry": 0.98}, "Se9": {"Vzz_1e21_V_per_m2": -21.8, "asymmetry": 0.9}}}, "ground_state": {"method": "r²SCAN+rVV10", "program": "dft", "energy_above_hull_meV_per_atom": 0, "magnetic_order": "none"}, "notes_on_the_results": {"notes": ["By Löwdin's projections, B7's p orbital along the axis of Vzz holds 0.66 electrons, and the two across it 0.83 each on average; B8's p orbital along the axis of Vzz holds 0.65 electrons, and the two across it 0.83 each on average; B9's p orbital along the axis of Vzz holds 0.66 electrons, and the two across it 0.83 each on average. These counts move charge from anions to cations, so they compare only between sites with like neighbours, and to about 0.03 electron. In our tests an imbalance of under 0.2 electron followed the gradient poorly.", "Where the asymmetry is near 1, Vzz's sign and axis say little."]}, "run_times": {"this_property": ["r²SCAN+rVV10 single point with electric field gradients (44 atoms, 36 k-points): 55 s on 16 vCPUs (AMD EPYC).", "r²SCAN+rVV10 single point (44 atoms, 36 k-points): 79 s on 16 vCPUs (AMD EPYC).", "Together these used 36 vCPU-minutes."]}}